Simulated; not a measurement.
{"formula": "La8Ga2Al", "space_group": "Immm", "property": "optical response and colour of a metal", "method": {"name": "r²SCAN", "program": "dft", "known_error": "In our tests on 21 metals, its reflectance near 633 nm missed the measured one by 4 percentage points in the median, but by 19 to 28 in copper, TiN and AuAl₂, and in an earlier test by 38 in VN."}, "notes": ["The spectrum is that of independent particles, without local fields or spin–orbit coupling. The free electrons' damping isn't calculated, but taken as 0.1 eV. The transitions between bands are smeared by 0.1 eV, and their lifetimes, which would smooth peaks and dips, are left out.", "A reflectance is a flat surface's at normal incidence, and the colour is that of its mirror reflection in daylight. They and ε are means over polarisations. The film is free-standing and has that mean ε, and the sunlight is AM1.5G. The sphere is far smaller than the wavelength, and a value for a range is a mean over photon energy.", "r²SCAN misplaces the f levels of La, so the transitions from or to them are unreliable.", "The lowest plasmon is taken as the first energy at which ε₁ rises through zero with an ε₂ under 2, or under 5 if that zero is sharp. The strongest peak of energy loss can lie far higher. Over 8 eV ε₁ often grazes zero, so the plasmon can be many eV wide, and another zero could have counted. Its energy hasn't been tested against measurement."], "values": {"unscreened_plasma_energy_of_free_electrons_eV": 2.46, "least_unscreened_plasma_energy_over_polarisations_eV": 2.36, "polarisation_of_plasmon_and_onset": "none, as they are those of the mean ε", "lowest_plasmon_eV": 10.87, "interband_onset_eV": null, "reflectance_percent": {"450 nm": 65, "550 nm": 66, "633 nm": 66, "650 nm": 66}, "permittivity_at_633_nm": {"ε1": -11, "ε2": 25}, "interband_ε2": {"0.5 eV": 100, "0.75 eV": 58, "1 eV": 48, "1.25 eV": 43, "1.5 eV": 38, "2 eV": 24, "3 eV": 11, "5 eV": 5.6}, "plasmonic_quality_−ε1/ε2_at_633_nm": 0.42, "colour_CIELAB": {"L*": 85, "a*": 0, "b*": 1, "C*": 1}, "sunlight_absorbed_by_an_opaque_piece_percent": 33, "daylight_through_a_10_nm_film_percent": 19, "width_of_hyperbolic_range_eV": 0.0, "absorption_of_a_small_sphere_in_water_um2_per_um3": {"400 to 700 nm": 15, "700 to 1350 nm": 3.6}, "mean_interband_ε2_from_800_to_2500_nm": 53}, "structure": {"cell": {"a": 5.029, "b": 8.823, "c": 15.233}, "sites": [["La", "4g", 0, 0.3325, 0], ["La", "4i", 0, 0, 0.1439], ["La", "8l", 0, 0.2262, 0.3451], ["Ga", "4j", 0.5, 0, 0.3052], ["Al", "2b", 0, 0.5, 0.5]], "relaxed_in": "r²SCAN", "starting_structure": "a calculated one from the Alexandria database"}, "ground_state": {"method": "r²SCAN", "program": "dft", "energy_above_hull_meV_per_atom": 76, "magnetic_order": "none"}, "notes_on_the_results": {"notes": ["The free electrons' plasma energy is 2.46 eV (2.5 along a, 2.4 along b and 2.6 along c). With the transitions between bands, the lowest plasmon lies at 10.87 eV, where the mean ε₁ rises through zero and ε₂, with the free electrons' part, is 0.54.", "The mean ε₂ of the transitions between bands is already over 1 at 0.3 eV, the lowest energy that is looked at, so no onset is given. A clear window, in which it stays under 1 just above the plasmon, is looked for only where the plasmon lies under 5 eV.", "At 633 nm, depending on the polarisation, it reflects 63% along a, 69% along b and 65% along c, a contrast of 6 points.", "The absorption of a small sphere of it in water has no strong, clear peak between 0.5 and 5 eV, but rises to 96 μm² per μm³ by 5 eV. The sphere's plasmon needs ε₁ near −3.5 and a small ε₂.", "From 0.78 eV to 1.10 eV, ε₁ is negative for one polarisation and positive for another, and that is the widest of several such stretches. But to count as hyperbolic it has to be larger in size than ε₂ in both, and no such range is 0.05 eV wide. Within that stretch it comes nearest at 0.96 eV, where ε is −1.7 + 42i along a, 4.4 + 57i along b and −7.0 + 49i along c."]}, "run_times": {"this_property": ["r²SCAN single point with independent-particle optics (11 atoms, 192 k-points, 96-point k-mesh for the optics, 248 bands, k·p interpolation between the k-points): 3.0 min on 4 vCPUs (AMD EPYC)."]}}